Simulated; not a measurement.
{"step": "TiCl4* + SiI3* → TiCl3* + SiClI3*", "face": "C54-TiSi₂(131)", "about": "Part of a network of reactions for the thermal atomic layer deposition of TiSi2 on itself. The slab was cut from the crystal at rev-vdW-DF2's lattice (a = 4.805, b = 8.267, c = 8.541 Å), and is 7.5 Å thick, with its lowest 50% of atoms held and Si and Ti outermost. In rev-vdW-DF2 its surface energy is 10% above that of the lowest face that was tried, (111), at chemical potentials midway between those of the film's equilibria with its two neighbouring solids. In rev-vdW-DF2's tests of this slab with Cl, CO and an adatom, a finer k-mesh than the energies' moved an energy of adsorption by up to 0.01 eV (0.8%), a wider cell (where the site was the same) by 0.008 eV (0.5%), and more held layers by 0.01 eV (0.7%), where the percentages are of those energies' mean size. By rev-vdW-DF2's static energies this ending would take up more Si even at the film's Si-poor limit, so a lone fragment here binds to a face that would probably be partly covered. The film is taken to be this form of the crystal, though it may grow in another, or be amorphous.", "method": "Plane-wave PAW DFT in our DFT code. rev-vdW-DF2 made the structures and vibrations, from starts that learned potentials proposed, and r²SCAN+rVV10, optB88-vdW and RPBE are single points on those structures. optB88-vdW is close kin to rev-vdW-DF2, so their agreement shows little, and RPBE has no dispersion, so it binds large fragments too weakly. A star marks what is adsorbed. Each fragment is alone in its cell on a clean face, where a film that grows is crowded and rough. Energies are electronic, with no zero-point energy unless they say so. The slab is Ti24Si48, with its lowest 36 atoms held, in a cell of 1.11 nm² by 25 Å, with a dipole correction. Its k-mesh is 2×2 shifted for structures and 3×3 shifted for energies, which are extrapolated from a Gaussian smearing of 0.2 eV. Each energy had a search for lower electronic states. rev-vdW-DF2's also tested for a magnet, and the other methods have spin only where it found one. Wavenumbers are with the slab held still, so by the reduced mass the stretch of a bond to one of its atoms is too low, by up to about half where that atom is much the lighter. Reactants and products are each at their lowest found, and apart, from runs that aren't among those timed here. For a metal complex that any cycle doses, a whole silane, H2, O2, O3 and N2O, that is only among the forms in which it lands from the gas. Atoms count as bonded within 1.22 times the sum of their covalent radii plus 0.1 Å, and hollows of different stacking aren't told apart.", "search": "The learned potential PET-MAD began 18 scans and 40 guesses with the bonds half made, and refined the lowest, which it also tried at 24 other places. Another learned potential climbed from 32 copies of the lowest tops. DFT tried 2 of the lowest paths, and a lower one may exist. Moves between sites and conformers are taken to be faster than the step. One calculator jumped between all these structures, which is the likely cause of any warning on its trajectory's energy.", "known_errors": ["Against 15 barriers of small molecules on Ru, Rh, Ir and NiAl, derived from measurements (three are those of functionals that match molecular beams, one of them RPBE), the mean absolute error was 0.41 eV (46% of the mean size) in rev-vdW-DF2, 0.50 (55%) in r²SCAN+rVV10, 0.35 (39%) in optB88-vdW and 0.16 (18%) in RPBE. On average rev-vdW-DF2 put the 7 from the gas 0.56 eV (77%) too low, the 5 splittings on the surface 0.29 eV (31%) too low and the 3 recombinations 0.28 eV (22%) too high. In rev-vdW-DF2, 29 differences between them of over 0.2 eV (0.87 on average) were 58% off, and 86% had the right sign. So rev-vdW-DF2 missed our pass mark (0.2 eV and 25%, with differences under 50% off and 85% right in sign). RPBE met it. Trends between faces are barely tested. No measured case had a halogen, a precursor or a large ligand, or was on Mo or a silicide.", "In all 26 whole reactions that were checked against tabulated enthalpies (of metal halides, carbonyls and RuO₄), all four methods put the way from the gaseous precursor to the film too far uphill, by a mean 1.6 to 1.9 eV a molecule (47% to 57% of the mean size). Their spread doesn't show this error, and how it's shared among the steps is unknown.", "A random 162 steps were searched again on PET-MAD alone, about three times as hard and from another seed. In rev-vdW-DF2 its top was over 0.1 eV lower (about 14% of a typical barrier) in 24, and that much higher in 11. Only 10 of the lower ones were converged saddles that lead to the products, and those were at most 0.5 eV lower.", "As a test of the program alone, VASP made r²SCAN+rVV10 single points on the same structures for 1099 steps of smaller fragments without spin. Its barriers differed from our DFT code's by a mean 0.004 eV (0.6% of their mean size), and by at most 0.03."], "outcome": "The top is a saddle that was converged on DFT's forces, with a negative curvature along its mode. DFT relaxations from its two sides gave the structures before and after it. Those could stop at 0.05 eV/Å, so either may be a shelf and no true minimum.", "top_above_the_reactants_eV": {"rev-vdW-DF2": 1.56, "r²SCAN+rVV10": 1.7, "optB88-vdW": 1.45, "RPBE": 1.93, "range": "0.48 eV, 29% of their mean size (0.25 eV without RPBE)"}, "rates": {"about": "By transition-state theory, at kT/h over the highest in free energy of the top and the two sides, with no tunnelling, diffusion or count of equivalent paths. Where two fragments meet, a constant is per site, and is to be multiplied by both coverages. The adsorbate's atoms vibrate harmonically on a rigid slab, with imaginary modes and those under 50 cm⁻¹ raised to that, which understates the entropy of what is loosely bound.", "°C": [200, 300, 400], "forward": {"rev-vdW-DF2_zero_point_change_to_the_top_eV": -0.02, "rev-vdW-DF2_prefactor_over_the_top_at_300_°C_per_s": "7.3e+12", "log10_rate_constant_per_s": {"rev-vdW-DF2": [-3.6, -0.7, 1.3], "r²SCAN+rVV10": [-5.1, -2.0, 0.3], "optB88-vdW": [-2.5, 0.2, 2.1], "RPBE": [-7.5, -3.9, -1.4], "range": [5.0, 4.1, 3.5], "range_without_RPBE": [2.6, 2.2, 1.8]}}}, "in_rev-vdW-DF2": {"apart": {"TiCl4*": "Ti to 2 Si and 3 Ti; Cl to 1 Ti (×3); Cl to 1 Si and 1 Ti", "SiI3*": "I to 1 Ti (×2); Si to 1 Si and 2 Ti", "TiCl3*": "Ti to 3 Si and 2 Ti; Cl to 1 Ti (×2)"}, "along_the_path": {"before": {"eV_against_the_top_on_the_structures_mesh": -0.02, "parting_Ti1–Cl2_Å": 2.43, "forming_Cl2–Si7_Å": 2.8, "bonded": "Ti to 2 Si and 1 Ti; Cl to 1 Ti (×3); I to 1 Si; Si to 1 Si; I to 1 Ti; I to 2 Ti"}, "top": {"eV_against_the_top_on_the_structures_mesh": 0.0, "parting_Ti1–Cl2_Å": 2.6, "forming_Cl2–Si7_Å": 2.55, "bonded": "Ti to 1 Si and 1 Ti; Cl to 1 Ti (×3); I to 1 Si; Si to 1 Si; I to 1 Ti; I to 2 Ti"}, "after": {"eV_against_the_top_on_the_structures_mesh": -0.15, "parting_Ti1–Cl2_Å": 3.52, "forming_Cl2–Si7_Å": 2.27, "bonded": "Ti to 1 Si and 2 Ti; Cl to 1 Ti (×3); I to 1 Si; Si to 1 Si; I to 1 Ti; I to 2 Ti"}}, "at_the_top": {"bonds_to_the_slab_Å": {"Ti1–Si(s)": [2.44], "Ti1–Ti(s)": [3.29], "Cl2–Ti(s)": [2.55], "Cl3–Ti(s)": [2.53], "Cl4–Ti(s)": [2.46], "I6–Si(s)": [2.64], "Si7–Si(s)": [2.44], "I8–Ti(s)": [2.68], "I9–Ti(s)": [2.85, 3.01]}, "own_bonds_Å": {"Ti1–Cl2": 2.6, "Ti1–Cl3": 2.35, "Ti1–Cl4": 2.39, "Ti1–Cl5": 2.25, "Cl2–Si7": 2.55, "I6–Si7": 3.02, "Si7–I8": 2.82, "Si7–I9": 3.12}, "bader_charge_e": -1.56, "bader_charges_e": {"Ti1": 1.59, "Cl2": -0.69, "Cl3": -0.63, "Cl4": -0.64, "Cl5": -0.57, "I6": -0.36, "Si7": 0.56, "I8": -0.36, "I9": -0.46}, "work_function_eV": {"clean": 4.38, "with_it": 4.88}, "d_band_centre_of_the_bonded_atoms_when_clean_eV": 1.09, "largest_move_of_a_slab_atom_Å": 0.54, "wavenumbers_cm-1": "1 28 34 38 43 55 61 64 69 81 93 95 104 109 116 132 141 162 172 183 189 201 218 246 287 295 400", "structure_Å": "Ti1 0.00 0.00 2.02; Cl2 1.88 1.79 2.10; Cl3 -1.68 -1.65 2.06; Cl4 -1.65 1.69 2.37; Cl5 1.32 -1.09 3.48; I6 5.82 2.16 2.58; Si7 3.33 3.87 2.42; I8 0.87 5.22 2.66; I9 5.32 6.26 2.14; Ti(s) -1.61 -1.46 -0.46; Si(s) -0.03 0.42 -0.38; Ti(s) 2.02 1.79 -0.45; Ti(s) -2.46 1.55 0.05; Si(s) 6.25 2.56 0.01; Si(s) 3.50 3.84 -0.02; Ti(s) 1.03 4.85 0.02; Ti(s) 5.66 5.10 -0.62; Ti(s) 4.74 8.00 -0.03"}}, "notes": ["SiClI3* has no energy, as it relaxed to SiCl* + 3 I*.", "Past the top further bonds part, to give TiCl3* + SiClI2* + I*, so the path doesn't end at the equation's products, and any backward rate follows only from detailed balance."], "doubts": ["Some of these results are doubtful; see the notes after them."], "notes_on_the_results": {"doubts": ["On a rigid slab the saddle has no imaginary mode, so its lowest one is left out of the rates."]}, "run_times": ["a search for a fragment's poses with the learned potential PET-MAD (77 atoms): 1,008 s on 16 vCPUs (Intel Xeon).", "a search for a step's saddles with the learned potential PET-MAD (81 atoms): 2,295 s on 16 vCPUs (Intel Xeon).", "rev-vdW-DF2 search for a saddle and its ends in our DFT code, with the learned potential PET-MAD choosing the steps (81 atoms): 1,354 s on 16 vCPUs (Intel Xeon).", "rev-vdW-DF2 relaxation of a slab in our DFT code (72 atoms): 31 s on 16 vCPUs (AMD EPYC).", "rev-vdW-DF2 single point on a slab in our DFT code, with a search for lower electronic states, 3 runs (72 to 81 atoms): 14 to 344 s each on 16 vCPUs (AMD EPYC).", "r²SCAN+rVV10 single point on a slab in our DFT code, with a search for lower electronic states, 2 runs (72 to 81 atoms): 104 to 161 s each on 16 vCPUs (AMD EPYC, Intel Xeon).", "optB88-vdW single point on a slab in our DFT code, with a search for lower electronic states, 2 runs (72 to 81 atoms): 31 to 44 s each on 16 vCPUs (AMD EPYC).", "RPBE single point on a slab in our DFT code, with a search for lower electronic states, 2 runs (72 to 81 atoms): 40 to 57 s each on 16 vCPUs (Intel Xeon).", "searches for saddles and their ends with a learned potential, and not DFT (81 atoms): 38 s on one shared H100.", "rev-vdW-DF2 force constants of an adsorbate by finite differences in our DFT code, 2 runs (81 atoms): 336 to 384 s each on 16 vCPUs (AMD EPYC, Intel Xeon)."]}